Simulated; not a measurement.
{"formula": "NaBaP3O6N3H3", "space_group": "C2/m", "property": "refractive index and optical absorption", "method": {"name": "r²SCAN by independent particles, moved to HSE06's gap, without excitons, local fields, phonons or spin–orbit coupling", "program": "dft", "known_error": "In our tests on 54 crystals with direct gaps over 1.2 eV, it missed the refractive index measured below the gap by 3% on average, while Abbe numbers were about a quarter too high, and absorption near the edge was often only half the measured."}, "notes": ["The onsets share the error of HSE06's gap. In our tests on 19 crystals other than halides to which it gave over 6 eV, HSE06 missed the measured gap, mostly an edge of absorption, by 0.65 eV on average, and was usually too narrow.", "The remaining notes are on the crystal's structure and ground state.", "The gap in r²SCAN is typically 20 to 30% too narrow, by our tests."], "structure": {"cell": {"a": 10.831, "b": 10.33, "c": 7.923, "beta": 115.48}, "sites": [["Na", "4g", 0, 0.1787, 0], ["Ba", "4i", 0.4311, 0, 0.1933], ["P", "4i", 0.1994, 0, 0.4152], ["P", "8j", 0.2061, 0.1427, 0.7409], ["O", "4i", 0.1084, 0, 0.208], ["O", "4i", 0.3512, 0, 0.4741], ["O", "8j", 0.1176, 0.2436, 0.7701], ["O", "8j", 0.1403, 0.3492, 0.1584], ["N", "4i", 0.166, 0, 0.8108], ["N", "8j", 0.1595, 0.1284, 0.5111], ["H", "4i", 0.0669, 0, 0.7951], ["H", "8j", 0.0787, 0.1831, 0.4251]], "relaxed_in": "r²SCAN", "starting_structure": "a measured one from the Crystallography Open Database"}, "values": {"refractive_index_at_long_wavelengths": 1.66, "electronic_permittivity": 2.75, "refractive_index_at_589_nm": 1.67, "refractive_index_at_589_nm_by_polarisation": {"along b": 1.66, "at 5° from c": 1.67, "nearly perpendicular to the bc plane": 1.69}, "birefringence_at_long_wavelengths": 0.034, "birefringence_at_589_nm": 0.035, "abbe_number": 69, "onset_of_direct_absorption_at_1_per_μm_eV": 7.69, "onset_above_band_gap_eV": 1.1, "onset_of_direct_absorption_at_10_per_μm_eV": 8.27, "direct_absorption_at_589_nm_per_μm": 0, "efficiency_of_an_ideal_solar_cell_0.5_μm_thick_by_direct_absorption_percent": 0.0}, "ground_state": {"method": "r²SCAN", "program": "dft", "energy_above_hull_meV_per_atom": 0, "magnetic_order": "none"}, "notes_on_the_results": {"notes": ["Every transition is moved up by 1.04 eV, which makes the least direct gap 6.94 eV, as in HSE06. The band gap in HSE06 is 6.59 eV, and without phonons nothing is absorbed between the two.", "The transition across r²SCAN's least direct gap, at Γ, is weak: its Kane energy 2|p|²/m is 0.05 eV, as a mean over polarisations. The first transition at that point whose mean Kane energy is 1 eV or more lies 1.19 eV higher.", "Direct absorption that is under 1 per μm, but can still matter in a thick piece, begins at the least direct gap of 6.94 eV.", "Some polarisation reaches 1 per μm at 7.56 eV, and at 7.87 eV all of them do, a spread of 0.31 eV. The first polarisation lies at 32° from a and the last along b, 90° apart. In between, the strongest absorption falls back to 1.8 per μm, at 7.65 eV.", "Up to 14 eV, the mean ε₂, smoothed, has a peak of 3.3 at 10.5 eV."]}, "run_times": {"this_property": ["HSE06 single point with band energies (34 atoms, 12 k-points, bands at 5 k-points): 24 s on 16 vCPUs (AMD EPYC).", "r²SCAN single point with independent-particle optics, 2 runs (34 atoms, 45 k-points): 20 s (1 k-point for the optics, 75 empty bands) and 3.3 min (107 empty bands) on 16 vCPUs (AMD EPYC).", "Together these used 64 vCPU-minutes."]}}